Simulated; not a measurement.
{"formula": "CsSnI3", "space_group": "P4/mbm", "property": "Bader charges", "method": {"name": "r²SCAN+rVV10, with Bader's analysis of the density", "program": "our DFT code", "known_error": "In our tests on over 100 crystals, our DFT code's and VASP's mean charges of an element differed by 0.01 e in the median, and by about 0.3 e at most, in perchlorates, where our DFT code's match a calculation with all the electrons."}, "notes": ["A Bader charge is not an oxidation state: in a salt it's usually smaller, and in an alloy it also counts how the atoms share the space.", "Our own script averages the atoms' charges, and gives any maximum of the density on a bond between two like atoms of a non-metal or metalloid to those atoms.", "The values leave out spin–orbit coupling.", "The remaining notes are on the crystal's structure and ground state.", "A real form can lie above another if it is made at high pressure or temperature. DFT can also misrank two forms, as r²SCAN puts rutile above anatase, and hcp Co above bcc.", "The ground state's two gaps alone don't show whether spin–orbit coupling has inverted the bands.", "With spin–orbit coupling a gap in r²SCAN+rVV10 is usually too narrow, unless the bands are inverted, so it needn't be nearer the real one than the gap without."], "caution": "The crystal's structure or ground state is in some doubt; see the notes after the results.", "structure": {"cell": {"a": 8.567, "c": 6.254}, "sites": [["Cs", "2c", 0, 0.5, 0.5], ["Sn", "2a", 0, 0, 0], ["I", "2b", 0, 0, 0.5], ["I", "4g", 0.1946, 0.6946, 0]], "relaxed_in": "r²SCAN+rVV10", "starting_structure": "a measured one from the Crystallography Open Database"}, "values": {"mean_charges_e": {"Cs": 0.85, "Sn": 0.97, "I": -0.61}, "mean_basin_volumes_Å3": {"Cs": 43.8, "Sn": 24.1, "I": 53.2}}, "ground_state": {"method": "r²SCAN+rVV10", "program": "our DFT code", "energy_above_hull_meV_per_atom": 20, "magnetic_order": "none"}, "notes_on_the_results": {"notes": ["The remaining notes are on the crystal's structure and ground state.", "The crystal lies 20 meV per atom above another structure of this formula, a measured one (COD 4117956) in space group Pnma.", "In r²SCAN+rVV10, a gap as narrow as this crystal's is often half the real one, or less."]}, "run_times": {"this_property": ["Our DFT code, r²SCAN+rVV10 single point with Bader charges (10 atoms, 90 k-points): 19 s on 4 vCPUs (AMD EPYC)."]}}